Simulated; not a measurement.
{"formula": "CaCr6Ge6", "space_group": "Amm2", "property": "magnetic moments under pressure", "method": {"name": "r²SCAN, from cells of slightly less and more volume with the shape and atoms relaxed, at 0 K", "program": "dft", "known_error": "In our tests of r²SCAN on three strongly magnetic metals, the net moment's fall with pressure was within 12% of the measured one in two of them, but three times too small in YFe₂, and in 29 crystals whose d ln m/d ln V was 1 or more, another meta-GGA found no magnetic order in half, and typically differed by a factor of two in the rest."}, "notes": ["r²SCAN can give V, Cr or Mn moments that are too large, or that the real metal lacks, and may then make it far too soft. In one test, on ten metals in which a third or more of the atoms were of those elements and had at least 1 μB, three bulk moduli were 24 to 43% below the measured ones, and the rest within 18%.", "The remaining notes are on the crystal's structure and ground state.", "r²SCAN can give a metal moments that are too large, or that the real one lacks, and can choose the wrong order.", "r²SCAN's large moments on Cr made several metals' volumes over 5% too large in our tests."], "caution": "The crystal's structure or ground state is in some doubt; see the notes after the results.", "values": {"log_moment_slope_with_log_volume": 1.26, "hydrostatic_bulk_modulus_GPa": 81.7}, "structure": {"cell": {"a": 8.266, "b": 9.478, "c": 5.316}, "sites": [["Ca", "2a", 0, 0, 0], ["Cr", "4c", 0.2542, 0, 0.4794], ["Cr", "8f", 0.2513, 0.2434, 0.2604], ["Ge", "4c", 0.3471, 0, 0.9808], ["Ge", "4d", 0, 0.164, 0.5059], ["Ge", "4e", 0.5, 0.1678, 0.515]], "relaxed_in": "r²SCAN", "starting_structure": "a guess, made by putting other elements into a structure that a learned potential had relaxed, and scaling its cell"}, "ground_state": {"method": "r²SCAN", "program": "dft", "energy_above_hull_meV_per_atom": 0, "magnetic_order": "antiferromagnetic"}, "notes_on_the_results": {"notes": ["With 2% less and more volume (steps of 0.02 in ln V), and the shape and atoms relaxed, in the same magnetic order, the pressure changes by +1.71 and −1.56 GPa, which is a bulk modulus of 81.7 GPa. Each 1% of volume changes a by 0.19%, b by 0.42% and c by 0.39%.", "The integral of the spin density's size, which is 1.56 μB per atom, changes by −2.58% when squeezed and by +2.44% when stretched, so d ln m/d ln V is 1.26.", "The remaining notes are on the crystal's structure and ground state.", "The crystal's relaxation began in space group P6/mmm with 13 atoms in the primitive cell, and didn't keep that symmetry.", "A non-collinear magnetic order, of which none was calculated, is likely to be lower."]}, "run_times": {"this_property": ["r²SCAN relaxation in a fixed cell, 6 runs (26 atoms, 224 k-points, spin-polarised): from 91 s (3 steps) to 3.4 min (2 steps) on 16 vCPUs, summing to 16 min."]}}